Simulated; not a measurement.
{"formula": "YMnSi", "space_group": "P4/nmm", "property": "surface energy and work function", "of": {"face": "(1 0 3)", "termination": "Si, with Y (out of YMn) at 0.25 Å, Mn (out of YMn) at 1.35 Å and Si at 2.05 Å beneath it as cut"}, "method": {"name": "r²SCAN on a slab", "program": "dft", "known_error": "In our r²SCAN tests on four faces of Fe and Ni, work functions were 0.25 to 1.0 eV too low, and Fe's mean surface energy matched measurement; other magnets' are untested."}, "notes": ["The slab was started in the crystal's magnetic order, and no other was tried at the face.", "The surface stress is rough: in our test on one face of a metal, it went from 0.8 to 1.9 N/m with the mesh and the thickness.", "The moments are sizes, for each element's outermost atoms, however deep those lie. Each is within a sphere whose radius is about 0.4 of its atom's shortest bond, so a change in that bond at the face changes the value by that alone.", "The cut isn't flat, but goes round some atoms.", "The slab is bare and stoichiometric. A learned potential (PET-OMat) chose its cut and starting positions, from which r²SCAN relaxed it. A reconstruction may have been missed, and no other thickness was tried.", "The remaining notes are on the crystal's structure and ground state.", "r²SCAN can give a metal moments that are too large, or that the real one lacks, and can choose the wrong order.", "r²SCAN's large moments on Mn made several metals' volumes over 5% too large in our tests."], "structure": {"origin_choice": 2, "cell": {"a": 4.025, "c": 7.154}, "sites": [["Y", "2c", 0.25, 0.25, 0.3459], ["Mn", "2a", 0.75, 0.25, 0], ["Si", "2c", 0.25, 0.25, 0.78]], "relaxed_in": "r²SCAN", "starting_structure": "a calculated one from the Materials Project", "slab": {"atoms": 30, "thickness_A": 10.3, "surface_cell": {"a": 4.03, "b": 14.04, "gamma": 90.0}}}, "values": {"surface_energy_J_per_m2": 1.6, "work_function_eV": 3.49, "tensile_surface_stress_averaged_over_directions_N_per_m": 0.8, "outer_atoms_move_out_from_slab_middle_A": {"Si": -0.18}, "moment_within_spheres_of_topmost_atoms_μB": {"Mn": 3.67}, "their_moment_within_spheres_in_the_crystal_μB": {"Mn": 3.59}}, "ground_state": {"method": "r²SCAN", "program": "dft", "energy_above_hull_meV_per_atom": 0, "magnetic_order": "antiferromagnetic"}, "notes_on_the_results": {"notes": ["The cut breaks 17.7 Y–Si (2.99 to 3.11 Å), 17.7 Y–Y (3.60 Å), 3.5 Mn–Mn (2.85 Å), 3.5 Mn–Si (2.55 Å) and 3.5 Y–Mn (3.19 Å) bonds per nm², for the two new faces together."]}, "run_times": {"this_property": ["The learned potential PET-OMat, first guess at the structure, which DFT may not use (6 atoms): 8 s on 4 vCPUs (Intel Xeon).", "The learned potential PET-OMat, screening and relaxations of candidate slabs, 3 runs (at most 96 atoms): from 27 s (1 face) to 63 s (12 faces) on 16 vCPUs (Intel Xeon), summing to 2.0 min.", "r²SCAN relaxation in a fixed cell, 3 runs (spin-polarised, cell with vacuum): from 16 s (12 atoms, 81 k-points, 5 steps) to 2.9 min (30 atoms, 27 k-points, 6 steps) on 16 vCPUs (AMD EPYC), summing to 5.5 min.", "r²SCAN single point, 6 runs (spin-polarised): from 17 s (12 atoms, 196 k-points, cell with vacuum) to 4.0 min (30 atoms, 56 k-points, cell with vacuum) on 16 vCPUs (AMD EPYC), summing to 8.6 min.", "Together these used 4.3 vCPU-hours.", "These runs were for 3 cuts of its faces together."]}}